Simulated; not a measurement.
{"formula": "SrRh2Sb2", "space_group": "I4/mmm", "property": "electric field gradients and quadrupole couplings", "method": {"name": "r²SCAN", "program": "dft", "known_error": "In our tests on 74 crystals, none a known magnet or with a U, 83 quadrupole couplings lay typically 10% from the measured ones, but small ones can be far off, and in four salts with nearly degenerate d orbitals Fe's Mössbauer splittings were mostly 1.6 to 3 times too large."}, "notes": ["The gradients are for atoms at rest. Vzz is the tensor's principal value of largest size. A coupling is the size of eQVzz/h, for the isotope's tabulated quadrupole moment Q (Stone, IAEA, INDC(NDS)-0833, 2021).", "Spin–orbit coupling is left out, which can move the gradients at and beside Sb. In our tests it moved some heavy elements' by next to nothing, and Bi's in Bi₂Se₃ by over half.", "The gradients are those of the magnetic state, whose order, uneven filling of the orbitals or slight distortion can give a site a gradient or an asymmetry that the structure's symmetry forbids. Where it makes a site's atoms differ, the largest is given. An NQR line leaves out the hyperfine field of that order, which would split it.", "The remaining notes are on the crystal's structure and ground state.", "The magnetic orders were compared without spin–orbit coupling, which is strong on Rh, and can change which is lowest."], "caution": "Some of these results are doubtful; see the notes after them.", "structure": {"cell": {"a": 4.49, "c": 11.337}, "sites": [["Sr", "2a", 0, 0, 0], ["Rh", "4d", 0, 0.5, 0.25], ["Sb", "4e", 0, 0, 0.3663]], "relaxed_in": "r²SCAN", "starting_structure": "a calculated one from the Alexandria database"}, "values": {"sites": {"Sr": {"Vzz_1e21_V_per_m2": -2.06, "asymmetry": 0.0, "isotope": "87Sr", "quadrupole_coupling_size_MHz": 15.2, "highest_NQR_line_MHz": 2.53}, "Rh": {"Vzz_1e21_V_per_m2": -2.27, "asymmetry": 0.0}, "Sb": {"Vzz_1e21_V_per_m2": 16.1, "asymmetry": 0.0, "Vzz_axis": "along c", "isotope": "121Sb", "quadrupole_coupling_size_MHz": 212, "highest_NQR_line_MHz": 63.5}}}, "ground_state": {"method": "r²SCAN", "program": "dft", "energy_above_hull_meV_per_atom": 43, "magnetic_order": "ferromagnetic", "kind_of_order_is_decided_in_this_method": false}, "notes_on_the_results": {"notes": ["By Löwdin's projections, Sb's p orbital along the axis of Vzz holds 1.02 electrons, and the two across it 1.19 each on average. These counts move charge from anions to cations, so they compare only between sites with like neighbours, and to about 0.03 electron. In our tests an imbalance of under 0.2 electron followed the gradient poorly.", "At Sr and Rh, a coarser mesh of k-points may change the gradient by up to a quarter, or by 0.04 × 10²¹ V/m² where it is small.", "The remaining notes are on the crystal's structure and ground state.", "The crystal lies 43 meV per atom above another structure of this formula, one from OQMD in space group P4/nmm.", "The magnetic order is undecided, since the lowest states are too close to rank with confidence. DFT often gives a metal weak moments that the real one lacks, so this one's may not be real."]}, "run_times": {"this_property": ["r²SCAN single point with electric field gradients (5 atoms, 3,888 k-points, spin-polarised): 51 s on 16 vCPUs (Intel Xeon).", "r²SCAN single point with electric field gradients (5 atoms, 1,600 k-points, spin-polarised): 34 s on 4 vCPUs (AMD EPYC).", "r²SCAN single point (5 atoms, 864 k-points, spin-polarised): 31 s on 4 vCPUs (AMD EPYC).", "Together these used 18 vCPU-minutes."]}}